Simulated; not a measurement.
{"formula": "SrO", "space_group": "Fm-3m", "property": "relaxed structure and ground state", "method": {"name": "rev-vdW-DF2", "program": "VASP 6.6.1", "in_general": "The crystal is relaxed with density functional theory in VASP, a plane-wave PAW code, using rev-vdW-DF2, a nonlocal van der Waals functional, with spin. DFT starts from a learned potential's guess (PET-MAD or PET-OMat) where that lies near the starting structure, and from the starting structure too where the guess goes far. A few collinear magnetic orders are tried wherever a moment survives, and the relaxation keeps the starting symmetry unless such an order lowers it. All this is at 0 K, for perfectly ordered crystals, without zero-point energy, spin–orbit coupling or a Hubbard U. VASP gives the energies, forces and stresses, and our own optimiser moves the atoms and the cell, with the stress corrected for the finite cutoff."}, "values": {"volume_Å3_per_atom": 17.12, "density_g_per_cm3": 5.03, "formation_energy_eV_per_atom": -2.947, "band_gap_eV": 3.28, "least_direct_gap_eV": 3.36, "magnetic_order": "none"}, "structure": {"cell": {"a": 5.154}, "sites": [["Sr", "4a", 0, 0, 0], ["O", "4b", 0.5, 0.5, 0.5]], "relaxed_in": "rev-vdW-DF2", "starting_structure": "a measured one from the Crystallography Open Database", "before_relaxation": {"space_group": "Fm-3m", "cell": {"a": 5.143}, "sites": [["Sr", "4a", 0, 0, 0], ["O", "4b", 0.5, 0.5, 0.5]]}}, "measured": ["Measured at 298 K: a = 5.161 Å (Verbraeken et al., Journal of Materials Chemistry, 2009; COD 7200689). The relaxed volume is 0.4% smaller.", "The calculation began from the structure of COD 7102430 (Hayward, Chemical Communications, 2004, doi:10.1039/b312792c)."], "notes_on_the_results": {"notes": ["Relaxed SrO: space group Fm-3m, 2 atoms in the primitive cell, 17.12 Å³ per atom, 5.03 g/cm³", "Neighbours: Sr has 6 O at 2.58 Å [SrO₆ octahedron]. O has 6 Sr at 2.58 Å. The shortest Sr–Sr distance is 3.64 Å.", "Formation energy: −2.947 eV per atom, from fcc Sr (space group Fm-3m) and O₂ molecules.", "Magnetism: no moments survive from a start with parallel spins.", "Band gap (rev-vdW-DF2): 3.28 eV, indirect, from Γ to X. The least direct gap is 3.36 eV, at X."]}, "run_times": {"this_calculation": ["VASP, rev-vdW-DF2 single point, 2 runs (2 atoms): 11 s (5×5×5 k-mesh, spin-polarised, light settings) and 11 s (8×8×8 k-mesh) on 16 vCPUs.", "The learned potential PET-OMat, finite-difference Hessian to precondition DFT's relaxation (2 atoms): 12 s on 4 vCPUs (AMD EPYC).", "VASP, rev-vdW-DF2 relaxation (2 atoms, 5×5×5 k-mesh, 2 steps): 12 s on 16 vCPUs (AMD EPYC).", "VASP, rev-vdW-DF2 single point with band energies (2 atoms, 7×7×7 k-mesh, bands at 86 k-points): 18 s on 16 vCPUs (AMD EPYC).", "Together these used 15 vCPU-minutes."]}}